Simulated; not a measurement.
{"formula": "MgRh2Zn2", "space_group": "P4/mbm", "property": "electric field gradients and quadrupole couplings", "method": {"name": "r²SCAN", "program": "dft", "known_error": "In our tests on 74 crystals, 83 quadrupole couplings of various elements lay typically 10% from the measured ones, and within 25% four times in five, though small ones can be far off."}, "notes": ["The gradients are for atoms at rest. Vzz is the tensor's principal value of largest size. A coupling is the size of eQVzz/h, for the isotope's tabulated quadrupole moment Q (Stone, IAEA, INDC(NDS)-0833, 2021)."], "caution": "Some of these results are doubtful; see the notes after them.", "structure": {"cell": {"a": 6.891, "c": 3.06}, "sites": [["Mg", "2a", 0, 0, 0], ["Rh", "4h", 0.1678, 0.6678, 0.5], ["Zn", "4g", 0.3709, 0.8709, 0]], "relaxed_in": "r²SCAN", "starting_structure": "a calculated one from the Alexandria database"}, "values": {"sites": {"Mg": {"Vzz_1e21_V_per_m2": 0.98, "asymmetry": 0.0, "isotope": "25Mg", "quadrupole_coupling_size_MHz": 4.73, "highest_NQR_line_MHz": 1.42}, "Rh": {"Vzz_1e21_V_per_m2": -5.94, "asymmetry": 0.22}, "Zn": {"Vzz_1e21_V_per_m2": -1.44, "asymmetry": 0.67, "Vzz_axis": "at right angles to c (towards a neighbouring Zn)", "isotope": "67Zn", "quadrupole_coupling_size_MHz": 4.25, "highest_NQR_line_MHz": 1.19}}}, "ground_state": {"method": "r²SCAN", "program": "dft", "energy_above_hull_meV_per_atom": 46, "magnetic_order": "none"}, "notes_on_the_results": {"notes": ["At Mg and Rh, a coarser mesh of k-points may change the gradient by up to a quarter, or by 0.04 × 10²¹ V/m² where it is small."]}, "run_times": {"this_property": ["r²SCAN single point with electric field gradients (10 atoms, 2,592 k-points): 18 s on 16 vCPUs (AMD EPYC).", "r²SCAN single point with electric field gradients (10 atoms, 1,274 k-points): 29 s on 4 vCPUs (AMD EPYC).", "Together these used 6.7 vCPU-minutes."]}}